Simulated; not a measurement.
{"formula": "BeS", "space_group": "F-43m", "property": "large polarons", "method": {"name": "r²SCAN, by Fröhlich's model and Feynman's solution of it, from the band masses, the Born charges and the vibrations at Γ", "program": "dft", "known_error": "In our tests on six simple semiconductors and halides, the electrons' coupling lay within 20% of the value that follows from measurements in five (listed by Devreese, arXiv:cond-mat/0004497) and was half of it in CuCl (whose measured phonon we took from memory), and holes, edges of d or f bands and compounds of Pb, Bi or Po weren't tested."}, "notes": ["Masses are in electron masses, at the polar phonons' energy from each band edge, and α is the Fröhlich coupling. The model leaves out short-range forces, which can trap a carrier whatever its α.", "The remaining notes are on the crystal's structure and ground state.", "The gap in r²SCAN is typically 20 to 30% too narrow, by our tests."], "structure": {"cell": {"a": 4.869}, "sites": [["Be", "4a", 0, 0, 0], ["S", "4c", 0.25, 0.25, 0.25]], "relaxed_in": "r²SCAN", "starting_structure": "a measured one from the Crystallography Open Database"}, "values": {"electron_frohlich_coupling": 0.485, "electron_polaron_binding_meV": 41, "electron_polaron_mass_m_e": 0.4, "hole_frohlich_coupling": 0.684, "hole_polaron_binding_meV": 58, "hole_polaron_mass_m_e": 0.84, "mean_longitudinal_polar_phonon_meV": 84}, "ground_state": {"method": "r²SCAN", "program": "dft", "energy_above_hull_meV_per_atom": 0, "magnetic_order": "none"}, "notes_on_the_results": {"notes": ["ε∞ is 4.94 and ε₀ is 7.06, and 1/ε∞ − 1/ε₀, as a mean over directions, is 0.0608. The longitudinal polar modes that screen most lie at about 84 meV.", "Electrons, at X: the conductivity mass is 0.37, and α uses ⟨√m⟩² = 0.39. Summed over the polar modes, α is 0.48, and with a mean phonon of 84 meV the length √(ħ/2mω) is 10.8 Å. The polaron is bound by 40.7 meV, and its mass is 0.40.", "Holes, at Γ: the conductivity mass is 0.73, and α uses ⟨√m⟩² = 0.78, over 3 bands. Summed over the polar modes, α is 0.68, and with a mean phonon of 84 meV the length √(ħ/2mω) is 7.7 Å. The polaron is bound by 57.6 meV, and its mass is 0.84. With the band's anisotropy, the coupling is taken to add to the polaron's mass as α = 0.76 would in a round band. By direction and band, the masses run from about 0.21 to 3.3 or more, so one mass stands for them only roughly."]}, "run_times": {"this_property": ["r²SCAN DFPT Γ-point phonons, permittivity and Born charges with their ground state (2 atoms, 7×7×7 k-mesh, 8×8×8 k-mesh for the field's response in a reduced basis): 19 s on 4 vCPUs (AMD EPYC).", "r²SCAN single point with band energies, 2 runs (2 atoms, 7×7×7 k-mesh): 1 s (bands at 49 k-points) and 2 s (bands at 56 k-points) on 4 vCPUs (AMD EPYC).", "Together these used 88 vCPU-seconds."]}}